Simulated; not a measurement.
{"series": "Responses to fields and strains: HfO2 with 2n La on cation sites, n Si on cation sites and n anion vacancies, in a cell of 32 formula units, stress-free", "what_changes": "the number n", "about": "These values are gathered from the members' own records, and the series may have further members that aren't given here. A pair of members is compared in the methods that have both. The methods disagree on it if two put it in opposite orders, each by more than any stated margin, and it's otherwise too close to tell if one is within that margin. Signs are counted likewise. A percentage is null where the mean size is within the margin. Agreement between methods doesn't show that they're right.", "quantities": [{"quantity": "the polar phase's mean static permittivity", "methods_and_checks": ["DFT, for one domain at 0 K, from structures that the learned potential PET-MAD proposed. Each functional has its own relaxations. Against measurements, the static permittivity of stress-free cells in r²SCAN+rVV10 had errors of −31 to +145% (8 values) in HfO2 and its alloys and −11 to +27% (6 values) in ZrO2 and its alloys."], "members": [{"member": "n = 0 (Hf32O64)", "r²SCAN+rVV10": 20.9, "r²SCAN": 21.6, "PBEsol": 22.3, "LDA": 21.1, "HSE06": 20.8}, {"member": "n = 1 (Hf29La2SiO63)", "note": "Its own record lists a doubt. Of two searches for the stress-free polar phase, before any neutral vacancy was added, the less distorted cell was kept, which lay 11% of the way to another phase or variant. The other, at 39%, was 2 meV per formula unit lower in r²SCAN+rVV10.", "r²SCAN+rVV10": 22.3, "r²SCAN": 23.1, "PBEsol": 23.7, "LDA": 22.5, "HSE06": 22.5}, {"member": "n = 2 (Hf26La4Si2O62)", "r²SCAN+rVV10": 23.8, "r²SCAN": 24.2, "PBEsol": 24.8, "LDA": 24.4, "HSE06": 23.2}], "agreement": {"margin": 0.2, "all methods": {"on_each_member's_sign": {"agree": 3, "disagree": 0}, "on_each_pair's_order": {"agree": 3, "disagree": 0}}, "r²SCAN against r²SCAN+rVV10": {"on_each_member's_sign": {"agree": 3, "disagree": 0}, "on_each_pair's_order": {"agree": 3, "disagree": 0}, "mean_difference": 0.633, "mean_absolute_difference_as_percent_of_the_mean_size": 2.8, "mean_absolute_difference_in_changes_between_members_as_percent_of_their_mean_size": 13.8}, "PBEsol against r²SCAN+rVV10": {"on_each_member's_sign": {"agree": 3, "disagree": 0}, "on_each_pair's_order": {"agree": 3, "disagree": 0}, "mean_difference": 1.27, "mean_absolute_difference_as_percent_of_the_mean_size": 5.7, "mean_absolute_difference_in_changes_between_members_as_percent_of_their_mean_size": 13.8}, "LDA against r²SCAN+rVV10": {"on_each_member's_sign": {"agree": 3, "disagree": 0}, "on_each_pair's_order": {"agree": 3, "disagree": 0}, "mean_difference": 0.333, "mean_absolute_difference_as_percent_of_the_mean_size": 1.5, "mean_absolute_difference_in_changes_between_members_as_percent_of_their_mean_size": 13.8}, "HSE06 against r²SCAN+rVV10": {"on_each_member's_sign": {"agree": 3, "disagree": 0}, "on_each_pair's_order": {"agree": 3, "disagree": 0}, "mean_difference": -0.167, "mean_absolute_difference_as_percent_of_the_mean_size": 1.3, "mean_absolute_difference_in_changes_between_members_as_percent_of_their_mean_size": 27.6}}}, {"quantity": "the polar phase's e33, in C/m²", "methods_and_checks": ["DFT, for one domain at 0 K, from structures that the learned potential PET-MAD proposed. Each functional has its own relaxations. Signs are for an axis along the polarisation, as counted from the fluorite structure. This quantity wasn't checked against measurements in HfO2 or ZrO2."], "members": [{"member": "n = 0 (Hf32O64)", "r²SCAN+rVV10": -1.4, "r²SCAN": -1.27, "PBEsol": -1.34, "LDA": -1.47, "HSE06": -1.3}, {"member": "n = 1 (Hf29La2SiO63)", "note": "Its own record lists a doubt. Of two searches for the stress-free polar phase, before any neutral vacancy was added, the less distorted cell was kept, which lay 11% of the way to another phase or variant. The other, at 39%, was 2 meV per formula unit lower in r²SCAN+rVV10.", "r²SCAN+rVV10": -1.22, "r²SCAN": -1.15, "PBEsol": -1.15, "LDA": -1.27, "HSE06": -1.2}, {"member": "n = 2 (Hf26La4Si2O62)", "r²SCAN": -0.61, "PBEsol": -0.53, "LDA": -0.51}]}, {"quantity": "the polar phase's d33 with its plane clamped, in pm/V", "methods_and_checks": ["DFT, for one domain at 0 K, from structures that the learned potential PET-MAD proposed. Each functional has its own relaxations. Signs are for an axis along the polarisation, as counted from the fluorite structure. This quantity wasn't checked against measurements in HfO2 or ZrO2."], "members": [{"member": "n = 0 (Hf32O64)", "r²SCAN+rVV10": -3.42, "r²SCAN": -3.1, "PBEsol": -3.42, "LDA": -3.64, "HSE06": -3.11}, {"member": "n = 1 (Hf29La2SiO63)", "note": "Its own record lists a doubt. Of two searches for the stress-free polar phase, before any neutral vacancy was added, the less distorted cell was kept, which lay 11% of the way to another phase or variant. The other, at 39%, was 2 meV per formula unit lower in r²SCAN+rVV10.", "r²SCAN+rVV10": -3.29, "r²SCAN": -3.12, "PBEsol": -3.22, "LDA": -3.41, "HSE06": -3.2}, {"member": "n = 2 (Hf26La4Si2O62)", "r²SCAN": -2.18, "PBEsol": -1.8, "LDA": -1.65, "HSE06": -2.35}]}, {"quantity": "the tetragonal phase's mean static permittivity", "methods_and_checks": ["DFT, for one domain at 0 K, from structures that the learned potential PET-MAD proposed. Each functional has its own relaxations. Against measurements, the static permittivity of stress-free cells in r²SCAN+rVV10 had errors of −31 to +145% (8 values) in HfO2 and its alloys and −11 to +27% (6 values) in ZrO2 and its alloys."], "members": [{"member": "n = 0 (Hf32O64)", "r²SCAN+rVV10": 79.6, "r²SCAN": 122.1, "PBEsol": 85.4, "LDA": 56.2, "HSE06": 81.3}, {"member": "n = 1 (Hf29La2SiO63)", "note": "In every method the tetragonal cell has distorted with the cell's own period, and only 47 to 63% of the Hf and Zr that could have eight bonds keep them. That can halve its permittivity. In r²SCAN+rVV10 the tetragonal cell would deform if it were wholly free, so its permittivity is only that of a held cell. The other methods weren't tested for that. The tetragonal phase's ions don't respond linearly to fields of ±1 MV/cm in r²SCAN+rVV10, so its linear values may hold only for much smaller ones.", "PBEsol": 66.9, "LDA": 33.0, "HSE06": 33.2}, {"member": "n = 2 (Hf26La4Si2O62)", "note": "In every method the tetragonal cell has distorted with the cell's own period, and only 41 to 46% of the Hf and Zr that could have eight bonds keep them. That can halve its permittivity.", "r²SCAN+rVV10": 25.3, "r²SCAN": 26.6, "PBEsol": 26.3, "LDA": 24.5, "HSE06": 25.3}]}, {"quantity": "the monoclinic phase's mean static permittivity", "methods_and_checks": ["DFT, for one domain at 0 K, from structures that the learned potential PET-MAD proposed. Each functional has its own relaxations. Against measurements, the static permittivity of stress-free cells in r²SCAN+rVV10 had errors of −31 to +145% (8 values) in HfO2 and its alloys and −11 to +27% (6 values) in ZrO2 and its alloys."], "members": [{"member": "n = 0 (Hf32O64)", "r²SCAN+rVV10": 17.3, "r²SCAN": 17.6, "PBEsol": 18.2, "LDA": 17.5, "HSE06": 17.0}, {"member": "n = 1 (Hf29La2SiO63)", "r²SCAN+rVV10": 18.2, "r²SCAN": 18.6, "PBEsol": 19.0, "LDA": 18.1, "HSE06": 17.8}, {"member": "n = 2 (Hf26La4Si2O62)", "note": "In HSE06 the monoclinic cell lies 25% of the way from the pure phase to the tetragonal phase, so its permittivity can be far from an undistorted one's. Of two searches for the stress-free monoclinic phase, before any neutral vacancy was added, the less distorted cell was kept, which lay 19% of the way to another phase or variant. The other, at 26%, was 3 meV per formula unit lower in r²SCAN+rVV10.", "r²SCAN+rVV10": 17.9, "r²SCAN": 18.0, "PBEsol": 18.5, "LDA": 17.7, "HSE06": 17.3}], "agreement": {"margin": 0.2, "all methods": {"on_each_member's_sign": {"agree": 3, "disagree": 0}, "on_each_pair's_order": {"agree": 2, "disagree": 0, "too_close_to_tell": 1}}, "r²SCAN against r²SCAN+rVV10": {"on_each_member's_sign": {"agree": 3, "disagree": 0}, "on_each_pair's_order": {"agree": 3, "disagree": 0}, "mean_difference": 0.267, "mean_absolute_difference_as_percent_of_the_mean_size": 1.5, "mean_absolute_difference_in_changes_between_members_as_percent_of_their_mean_size": 33.3}, "PBEsol against r²SCAN+rVV10": {"on_each_member's_sign": {"agree": 3, "disagree": 0}, "on_each_pair's_order": {"agree": 3, "disagree": 0}, "mean_difference": 0.767, "mean_absolute_difference_as_percent_of_the_mean_size": 4.3, "mean_absolute_difference_in_changes_between_members_as_percent_of_their_mean_size": 33.3}, "LDA against r²SCAN+rVV10": {"on_each_member's_sign": {"agree": 3, "disagree": 0}, "on_each_pair's_order": {"agree": 2, "disagree": 0, "too_close_to_tell": 1}, "mean_difference": -0.0333, "mean_absolute_difference_as_percent_of_the_mean_size": 0.9, "mean_absolute_difference_in_changes_between_members_as_percent_of_their_mean_size": 44.4}, "HSE06 against r²SCAN+rVV10": {"on_each_member's_sign": {"agree": 3, "disagree": 0}, "on_each_pair's_order": {"agree": 3, "disagree": 0}, "mean_difference": -0.433, "mean_absolute_difference_as_percent_of_the_mean_size": 2.4, "mean_absolute_difference_in_changes_between_members_as_percent_of_their_mean_size": 33.3}}}]}